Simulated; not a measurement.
{"formula": "C8H24N4P4", "space_group": "I4_1/a", "property": "electric field gradients and quadrupole couplings", "method": {"name": "r²SCAN+rVV10", "program": "dft", "known_error": "In our tests on 74 crystals, 83 quadrupole couplings of various elements lay typically 10% from the measured ones, and within 25% four times in five, though small ones can be far off."}, "notes": ["The gradients are for atoms at rest. Vzz is the tensor's principal value of largest size. A coupling is the size of eQVzz/h, for the isotope's tabulated quadrupole moment Q (Stone, IAEA, INDC(NDS)-0833, 2021). A site's number counts its element's sites in the structure's order.", "Our tests had no ²H, and no ¹⁴N in a molecule. Where water or a CH₃, NH₃ or NH₄ group turns, a measured coupling is an average, and can be far smaller.", "The remaining notes are on the crystal's structure and ground state.", "In a crystal of molecules, the gap in r²SCAN+rVV10 was typically 35 to 45% narrower than by G₀W₀ in our tests."], "structure": {"origin_choice": 2, "cell": {"a": 15.345, "c": 6.392}, "sites": [["C", "16f", 0.0887, 0.0431, 0.2718], ["C", "16f", 0.1173, 0.1019, 0.8561], ["H", "16f", 0.0542, 0.0534, 0.4191], ["H", "16f", 0.0679, 0.4819, 0.7998], ["H", "16f", 0.0971, 0.3575, 0.5106], ["H", "16f", 0.0868, 0.0418, 0.8013], ["H", "16f", 0.1591, 0.437, 0.3725], ["H", "16f", 0.1585, 0.0404, 0.305], ["P", "16f", 0.0662, 0.1332, 0.0993], ["N", "16f", 0.0352, 0.3628, 0.0444]], "relaxed_in": "r²SCAN+rVV10", "starting_structure": "a measured one from the Crystallography Open Database"}, "values": {"sites": {"C1": {"Vzz_1e21_V_per_m2": -0.47, "asymmetry": 0.4}, "C2": {"Vzz_1e21_V_per_m2": 0.101, "asymmetry": 0.58}, "H1": {"Vzz_1e21_V_per_m2": 2.85, "asymmetry": 0.01, "isotope": "2H", "quadrupole_coupling_size_MHz": 0.197, "highest_NQR_line_MHz": 0.148}, "H2": {"Vzz_1e21_V_per_m2": 2.64, "asymmetry": 0.01, "isotope": "2H", "quadrupole_coupling_size_MHz": 0.183, "highest_NQR_line_MHz": 0.137}, "H3": {"Vzz_1e21_V_per_m2": 2.81, "asymmetry": 0.01, "isotope": "2H", "quadrupole_coupling_size_MHz": 0.194, "highest_NQR_line_MHz": 0.146}, "H4": {"Vzz_1e21_V_per_m2": 2.81, "asymmetry": 0.01, "isotope": "2H", "quadrupole_coupling_size_MHz": 0.194, "highest_NQR_line_MHz": 0.146}, "H5": {"Vzz_1e21_V_per_m2": 2.85, "asymmetry": 0.0, "isotope": "2H", "quadrupole_coupling_size_MHz": 0.197, "highest_NQR_line_MHz": 0.148}, "H6": {"Vzz_1e21_V_per_m2": 2.85, "asymmetry": 0.01, "isotope": "2H", "quadrupole_coupling_size_MHz": 0.197, "highest_NQR_line_MHz": 0.148}, "P": {"Vzz_1e21_V_per_m2": 1.01, "asymmetry": 0.39}, "N": {"Vzz_1e21_V_per_m2": 5.71, "asymmetry": 0.36, "Vzz_axis": "at 23° to its shortest bond (to P)", "isotope": "14N", "quadrupole_coupling_size_MHz": 2.82, "highest_NQR_line_MHz": 2.37}}}, "ground_state": {"method": "r²SCAN+rVV10", "program": "dft", "energy_above_hull_meV_per_atom": 15, "magnetic_order": "none"}, "notes_on_the_results": {"notes": ["By Löwdin's projections, N's p orbital along the axis of Vzz holds 1.29 electrons, and the two across it 1.65 each on average. These counts move charge from anions to cations, so they compare only between sites with like neighbours, and to about 0.03 electron. In our tests such counts followed large changes of a gradient, but not always those of about 10%."]}, "run_times": {"this_property": ["r²SCAN+rVV10 single point with electric field gradients (80 atoms, 48 k-points): 19 s on 16 vCPUs (AMD EPYC).", "r²SCAN+rVV10 single point (80 atoms, 48 k-points): 25 s on 16 vCPUs (AMD EPYC).", "Together these used 12 vCPU-minutes."]}}